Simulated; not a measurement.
{"formula": "KMnBr2Cl", "space_group": "P4/mmm", "property": "band gap", "method": {"name": "HSE06, without phonons or spin–orbit coupling", "program": "dft"}, "notes": ["Whether the gap is direct is judged in the zone of the magnetic cell, which is twice as large as the crystal's primitive cell and folds its bands.", "Excitations within a partly filled d shell can absorb light far below this gap.", "The remaining notes are on the crystal's structure and ground state.", "r²SCAN+U+rVV10 can choose the wrong magnetic order, or give one to a crystal that really has none."], "values": {"band_gap_eV": 4.61, "gap_type": "indirect", "least_direct_gap_eV": 4.72, "sizes_of_the_largest_moments_within_atomic_spheres_μB": {"Mn": 4.42}}, "structure": {"cell": {"a": 5.346, "c": 4.949}, "sites": [["K", "1a", 0, 0, 0], ["Mn", "1d", 0.5, 0.5, 0.5], ["Br", "2e", 0, 0.5, 0.5], ["Cl", "1c", 0.5, 0.5, 0]], "relaxed_in": "r²SCAN+U+rVV10 (U = 1.7 eV on Mn)", "starting_structure": "a calculated one from the Alexandria database"}, "ground_state": {"method": "r²SCAN+U+rVV10", "program": "dft", "energy_above_hull_meV_per_atom": 48, "band_gap_eV": 4.03, "magnetic_order": "antiferromagnetic"}, "notes_on_the_results": {"on_the_method": {"known_error": "We have no test on such salts of divalent manganese, and in our tests on ten ionic halides without moments, to which it gave 4 to 6 eV, HSE06 was 1.1 to 2.6 eV narrower than the measured band gap."}}, "run_times": {"this_property": ["HSE06 single point with band energies (10 atoms, 16 k-points, bands at 2 k-points, spin-polarised): 15 s on 16 vCPUs (Intel Xeon)."]}}